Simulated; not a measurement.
{"fragment": "SiH3", "formula": "SiH3", "covered_by": "Cl*, 7 in the cell, or 7.0 a nm²", "face": "Rh(111)", "about": "Part of a network of reactions for the thermal atomic layer deposition of Rh on itself. The slab was cut from the crystal at rev-vdW-DF2's lattice (a = 3.811 Å), and is 6.6 Å thick, with its lowest 50% of atoms held. In rev-vdW-DF2's tests of this slab with Cl, CO and an adatom, a finer k-mesh than the energies' moved an energy of adsorption by up to 0.01 eV (0.6%), a wider cell (where the site was the same) by 0.04 eV (2.1%), and more held layers by 0.06 eV (3.0%), where the percentages are of those energies' mean size. The clean slab has no moment in rev-vdW-DF2, but r²SCAN+rVV10 has a magnetic state that is 3 meV an atom lower, which isn't used.", "method": "Plane-wave PAW DFT in our DFT code. rev-vdW-DF2 made the structures and vibrations, from starts that learned potentials proposed, and r²SCAN+rVV10, optB88-vdW and RPBE are single points on those structures. optB88-vdW is close kin to rev-vdW-DF2, so their agreement shows little. RPBE has no dispersion, so it binds large fragments too weakly, to the slab and to each other. A star marks what is adsorbed. Energies are electronic, with no zero-point energy unless they say so. PET-MAD ran with D3 dispersion. The slab is Rh64, with its lowest 32 atoms held, in a cell of 1.01 nm² by 22.5 Å, with a dipole correction. Its k-mesh is 2×2 shifted for structures and 3×3 shifted for energies, which are extrapolated from a Gaussian smearing of 0.2 eV. Each energy had a search for lower electronic states. rev-vdW-DF2's also tested for a magnet, and the other methods have spin only where it found one. In a bond or a structure the slab's atoms are marked (s) and the layer's (l), and z is from the slab's highest atom under the layer alone. Atoms count as bonded within 1.22 times the sum of their covalent radii plus 0.1 Å, and hollows of different stacking aren't told apart. Wavenumbers are with the slab held still, so by the reduced mass the stretch of a bond to one of its atoms is too low, by up to about half where that atom is much the lighter. The layer is held still too, so the stretch of a heavy atom's bond to one of its light atoms can be several times too low. The layer's copies are spectators, and whatever the equation names is added to them. Every structure has that same count, which stay whole on the slab but are arranged anew, and its energy is taken against the layer alone, as its own search arranged it, which needn't be the lowest way. What is added can squeeze the spectators into the rest of a small cell, which can cost more than on a wide face at this coverage. Only a metal atom that is added, bare or in a complex, may bond to spectators, and not if one of its ligands is their like. Any other bond to one counts as another species, and so as another step. Whether such a layer would form, or last at a process's temperature, isn't tested here.", "the_layer_alone_in_rev-vdW-DF2": {"copies_by_their_bonds": {"Cl to 2 Rh": 5, "Cl to 3 Rh": 2}}, "known_errors": ["Against 9 binding energies of H, O and small molecules on Ru, Rh and Ir, derived from measurements, the mean absolute error was 0.33 eV (29% of the mean size) in rev-vdW-DF2, 0.49 (43%) in r²SCAN+rVV10, 0.33 (29%) in optB88-vdW and 0.29 (25%) in RPBE. In rev-vdW-DF2, all of them were too strong. RPBE's error is mostly that of NH₃ and two alkanes, which it binds too weakly or not at all. In rev-vdW-DF2, 7 differences between them of over 0.2 eV (0.61 on average) were 25% off, and 100% had the right sign. So rev-vdW-DF2 missed our pass mark (0.2 eV and 25%, with differences under 50% off and 85% right in sign). Trends between faces are barely tested. No measured case had a halogen, a precursor or a large ligand, or was on Mo or a compound.", "That check is of clean faces. Among spectators only two values were checked, water's binding among O on Ru and CO's barrier to burning among O on Rh (with 0.44 of a layer, against the measured 0.5), and the mean absolute error was 0.18 eV (20% of the mean size) in rev-vdW-DF2, 0.33 (37%) in r²SCAN+rVV10, 0.18 (21%) in optB88-vdW and 0.27 (30%) in RPBE. These are too few for a pass.", "A lower arrangement may exist. A fragment that is no step's reactant has seldom had such a start.", "Of 161 random states and tops on covered faces, a search twice as long from another seed found one lower by over 0.1 eV for 29 (18%), by 1.12 eV at most, and only a higher one for 25. It found one for 1 of the 2 that had none.", "In 14 random cases with no spin in the narrower cells, VASP's r²SCAN+rVV10 gave the saddles' heights over their two ends within 0.008 eV of this program's on average (1.0% of their mean size), and 0.04 eV at worst."], "search": "The learned potential PET-MAD relaxed 72 starts, and then 32 changes to the lowest. Some were set aside, as it bonded to a spectator (24 starts); a spectator rose out of contact with the slab (1 start). Another learned potential relaxed the lowest again. DFT relaxed 5 of the proposed structures.", "reaction": "SiH4(g) → SiH3* + 0.5 H2(g)", "its_energy_eV": {"covered": {"rev-vdW-DF2": -1.02, "r²SCAN+rVV10": -1.24, "optB88-vdW": -0.83, "RPBE": -0.12, "range": "1.12 eV, 140% of their mean size (0.41 eV without RPBE)", "signs": "agree"}}, "in_rev-vdW-DF2": {"bonded": "Si to 3 Rh; H to 1 Rh (×2)", "bonds_to_the_slab_Å": {"Si1–Rh(s)": [2.29, 2.31, 2.34], "H3–Rh(s)": [1.67], "H4–Rh(s)": [1.63]}, "own_bonds_Å": {"Si1–H2": 1.49, "Si1–H3": 1.74, "Si1–H4": 1.84}, "bader_charge_e": 0.83, "bader_charges_e": {"Si1": 1.94, "H2": -0.59, "H3": -0.32, "H4": -0.2}, "work_function_eV": {"the_layer_alone": 5.65, "with_it": 5.54}, "wavenumbers_cm-1": "208 245 331 359 440 540 543 736 1015 1679 1797 2172", "to_the_nearest_spectators_Å": ["H3–Cl(l) 2.50", "Si1–Cl(l) 3.08", "H4–Cl(l) 3.12"], "structure_Å": "Si1 0.00 0.00 1.72; H2 0.08 0.15 3.19; H3 -1.49 -0.89 1.68; H4 1.38 -1.20 1.58; Rh(s) -1.44 -0.74 0.02; Rh(s) 1.31 -0.77 0.01; Rh(s) -0.08 1.68 0.13; Cl(l) -3.68 -2.02 2.02; Cl(l) -0.73 2.97 2.06; Cl(l) 0.57 -4.19 2.00"}, "notes": ["On the clean face it relaxed to 3 H* + Si*."], "doubts": ["Some of these results are doubtful; see the notes after them."], "notes_on_the_results": {"doubts": ["In rev-vdW-DF2 3 of 5 starts of SiH3* didn't stay as they were. The lowest of those bonded to a spectator, or changed or pushed off one, 0.48 eV below the given state, which may be short-lived."]}, "run_times": ["a search for a fragment's layers with the learned potential PET-MAD (80 atoms): 1,320 s on 16 vCPUs (AMD EPYC).", "anneals by molecular dynamics, and relaxations with a learned potential, and not DFT (71 atoms): 82 s on one shared H100.", "relaxations with a learned potential, and not DFT, 2 runs (71 to 75 atoms): 2 s each on one shared H100.", "rev-vdW-DF2 relaxation of a slab in our DFT code, 9 runs (71 to 75 atoms): 32 to 468 s each on 16 vCPUs (AMD EPYC, Intel Xeon).", "rev-vdW-DF2 single point on a slab in our DFT code, with a search for lower electronic states, 3 runs (71 to 75 atoms): 17 to 310 s each on 16 vCPUs (AMD EPYC).", "a search for a fragment's poses with the learned potential PET-MAD (68 atoms): 138 s on 16 vCPUs (AMD EPYC).", "a search for a fragment's poses among spectators with the learned potential PET-MAD (75 atoms): 415 s on 16 vCPUs (Intel Xeon).", "r²SCAN+rVV10 single point on a slab in our DFT code, with a search for lower electronic states, 2 runs (71 to 75 atoms): 145 to 149 s each on 16 vCPUs (AMD EPYC).", "optB88-vdW single point on a slab in our DFT code, with a search for lower electronic states, 2 runs (71 to 75 atoms): 42 to 63 s each on 16 vCPUs (AMD EPYC).", "RPBE single point on a slab in our DFT code, with a search for lower electronic states, 2 runs (71 to 75 atoms): 35 to 42 s each on 16 vCPUs (AMD EPYC).", "rev-vdW-DF2 force constants of an adsorbate by finite differences in our DFT code (75 atoms): 262 s on 16 vCPUs (AMD EPYC)."]}